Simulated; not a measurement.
{"formula": "TiGeO3", "space_group": "I4/m", "property": "Seebeck coefficient against doping and temperature", "of": {"carriers": "electrons"}, "method": {"name": "Boltzmann equation at a constant relaxation time, on HSE06's bands with spin–orbit coupling, as our own script fitted them to its levels and r²SCAN's", "program": "The DFT code and BoltzTraP2 26.3.1", "known_error": "In our only tests with gaps over 1 eV in r²SCAN, on three oxides and TiCoSb, whose gaps reach 2.2 eV, it fell short of all 14 measured coefficients, typically by a third. Our checks add no k-points between the lines that a note describes, so a value can occasionally be off by several times what they show, above all where many bands cross near an edge, as in a supercell."}, "notes": ["Each mass is that of one parabolic band with as many electrons and the same conductivity or Seebeck coefficient.", "The values without an axis are for grains of all orientations side by side.", "While one sign of carrier conducts, the coefficient depends on how the relaxation time changes with energy, and not on its length. The second set of values has scattering in proportion to the density of states, which in doped crystals missed measurements by more, nearly always falling short, and sometimes had the wrong sign.", "The highest power factor is sought among the dopings of 10¹⁷ to 10²¹ per cm³ that give the coefficient the carriers' own sign, and leave the Fermi level within 0.5 eV of the gap.", "Doping only moves the Fermi level in the static crystal's bands, which is crude at 10²¹ per cm³. Phonon drag and polarons are left out, and whether the crystal can be so doped or so heated isn't calculated.", "The remaining notes are on the crystal's structure and ground state.", "In our tests on oxides, the gap in r²SCAN with a U missed measured ones by 0.5 eV on average, and was about as often too wide as too narrow."], "values": {"net_doping_per_cm3": [1e+18, 1e+19, 1e+20, 1e+21], "seebeck_coefficient_microvolt_per_K": {"300 K": [-507, -311, -137, -26], "600 K": [-601, -403, -213, -51], "900 K": [-647, -449, -254, -72]}, "seebeck_coefficient_with_scattering_by_density_of_states_microvolt_per_K": {"300 K": [-452, -257, -86, -36], "600 K": [-546, -349, -165, -69], "900 K": [-610, -413, -224, -90]}, "seebeck_coefficient_by_axis_microvolt_per_K": {"a": {"300 K": [-496, -300, -121, 20], "600 K": [-570, -372, -178, 21], "900 K": [-602, -404, -205, 6]}, "c": {"300 K": [-512, -317, -144, -34], "600 K": [-613, -415, -226, -61], "900 K": [-660, -462, -267, -81]}}, "conductivity_over_relaxation_time_1e18_per_ohm_m_s": {"300 K": [0.03, 0.3, 2.8, 19], "600 K": [0.026, 0.26, 2.5, 19], "900 K": [0.023, 0.23, 2.3, 18]}, "conductivity_over_relaxation_time_by_axis_1e18_per_ohm_m_s": {"a": {"300 K": [0.015, 0.15, 1.3, 3.9], "600 K": [0.011, 0.11, 0.97, 3.4], "900 K": [0.0081, 0.081, 0.74, 2.9]}, "c": {"300 K": [0.061, 0.61, 5.9, 50], "600 K": [0.057, 0.57, 5.6, 49], "900 K": [0.054, 0.54, 5.3, 48]}}, "fermi_level_above_the_conduction_band_bottom_eV": {"300 K": [-0.09, -0.02, 0.06, 0.26], "600 K": [-0.23, -0.11, 0.02, 0.26], "900 K": [-0.4, -0.23, -0.03, 0.26]}, "conductivity_mass_in_electron_masses": {"300 K": [0.94, 0.94, 1.0, 1.5], "600 K": [1.1, 1.1, 1.1, 1.5], "900 K": [1.2, 1.2, 1.2, 1.6]}, "seebeck_mass_in_electron_masses": {"300 K": [1.1, 1.1, 1.2, 0.88], "600 K": [1.1, 1.2, 1.2, 0.86], "900 K": [1.1, 1.1, 1.1, 0.82]}, "highest_power_factor_over_relaxation_time_1e10_W_per_m_K2_s": {"300 K": 5.3, "600 K": 12, "900 K": 17}, "doping_at_that_power_factor_per_cm3": {"300 K": 1e+20, "600 K": 2e+20, "900 K": 3e+20}, "seebeck_coefficient_at_that_power_factor_microvolt_per_K": {"300 K": -130, "600 K": -158, "900 K": -172}, "gap_of_these_bands_eV": 2.69}, "structure": {"cell": {"a": 12.173, "c": 3.691}, "sites": [["Ti", "8h", 0.0351, 0.3535, 0], ["Ge", "8h", 0.3118, 0.3607, 0], ["O", "8h", 0.0547, 0.763, 0], ["O", "8h", 0.1048, 0.5259, 0], ["O", "8h", 0.1744, 0.2959, 0]], "relaxed_in": "r²SCAN+U+rVV10 (U = 1.4 eV on Ti)", "starting_structure": "a guess, made by putting other elements into another crystal's structure, and relaxing or resizing it with learned potentials"}, "ground_state": {"method": "r²SCAN+U+rVV10", "program": "dft", "energy_above_hull_meV_per_atom": 195, "magnetic_order": "none"}, "notes_on_the_results": {"notes": ["The bands are r²SCAN's, corrected by a fit to HSE06's own levels at 38 k-points. Near the edges the fit misses a point that is left out of it by about 2 meV, on average.", "The bands have a gap of 2.69 eV, against a gap of 1.87 eV in r²SCAN with spin–orbit coupling.", "Within 0.3 eV of their bottom, the conduction bands have minima at the zone-boundary point k = (1, 0, 0) (one valley). Here k is in the reciprocal axes of the conventional cell. Valleys with a barrier of under 15 meV between them count as one. Where two bands cross, the interpolation can make the crossing look like a valley.", "The sums count the calculated bands' states within 1.2 eV of the band edges, with BoltzTraP2's limit on the Fermi function's argument (fd._FD_XMAX) set to 60. For the second set, our script finds the mean squared velocity at each energy in bins of 0.005 meV, on up to eight randomly shifted k-meshes.", "BoltzTraP2 interpolated the bands from 350 k-points that symmetry leaves distinct, and misses further points near the edges by about 1 meV. The crystal's lattice planes lie up to 8.6 Å apart, so each k-point near a band edge was put on a line of 12 across the zone, at right angles to those planes. As a check, the sums were repeated with lines of half as many, with other random shifts. That changes the given tables of Seebeck coefficients and conductivities by 1% or less, with a coefficient's size taken as at least 86 μV/K and at most 500.", "The remaining notes are on the crystal's structure and ground state.", "Another structure of this formula, one from the Materials Project in space group R-3, lies 76 meV per atom below the crystal."]}, "run_times": {"this_property": ["r²SCAN single point, 2 runs (20 atoms): 7 s (48 k-points) and 12 s (135 k-points) on 4 vCPUs (AMD EPYC).", "r²SCAN single point with band energies (20 atoms, 48 k-points, bands at 36 k-points): 6 s on 16 vCPUs (AMD EPYC).", "r²SCAN single point with band energies (20 atoms, 48 k-points, bands at 3 k-points): 9 s on 4 vCPUs (AMD EPYC).", "r²SCAN+SOC single point with band energies, 6 runs (20 atoms, 48 k-points): from 11 s (bands at 4 k-points) to 62 s (bands at 76 k-points) on 16 vCPUs (Intel Xeon), summing to 2.7 min.", "Gaussian-process model of a hybrid's correction to the bands, 3 runs: 1 to 2 s each on 4 vCPUs (AMD EPYC), summing to 5 s.", "HSE06+SOC single point with band energies, 4 runs (20 atoms, 24 k-points, light settings): from 91 s (bands at 6 k-points) to 2.0 min (bands at 9 k-points) on 32 vCPUs (Intel Xeon), summing to 6.8 min.", "r²SCAN+SOC single point with band energies, 3 runs (20 atoms, 48 k-points): from 38 s (bands at 76 k-points) to 49 s (bands at 75 k-points) on 16 vCPUs (Intel Xeon), summing to 2.2 min.", "BoltzTraP2, band interpolation and Boltzmann transport, 2 runs (20 atoms, 8 bands): 10 s (350 irreducible k-points) and 10 s (207 irreducible k-points) on 4 vCPUs (AMD EPYC).", "BoltzTraP2, band interpolation and search for valleys (20 atoms, 8 bands, 129 irreducible k-points): 4 s on 4 vCPUs (AMD EPYC).", "Together these used 5.0 vCPU-hours."]}}